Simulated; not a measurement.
{"material": "amorphous SiO₂/largely crystalline HfO₂ with an oxide layer of Lu", "family": "dipole layers between amorphous silica and largely crystalline hafnia", "design": {"dopant": "Lu", "codopant": null, "share": 50}, "added_cations_1e14_per_cm2": {"Lu": 7.26}, "method": "Learned potentials made this structure. NEP89 quenched the two films, and PET-MAD relaxed them, and then, with every mass set to 25 u, melted the middle of the stack at 5000 K, held it at 3200 K for 4.5 ps, cooled it to 1400 K in 9 ps and then to 100 K, and relaxed it. r²SCAN at 500 eV (PAW, Γ point, dipole correction) then relaxed it for up to 12 steps, towards 0.12 eV/Å. Atoms tagged 0 stayed where the potentials put them, and those tagged 2 moved as one body. The undoped stacks' and crystalline oxides' values were calculated beforehand in the DFT code, with the same PAW files. A threshold shift is the vacuum step of a blank, which is the same stack with a layer of HfO₂, less this stack's.", "check_against_measurements": "This method missed its check: for six elements, differences between mean shifts were 0.32 V off, where 0.25 was allowed and predicting no change gives 0.44. That supports a large change's direction, and not its size. The other quantities are unchecked. No measured shift was compared for Lu.", "limits": "There is no silicon channel, gate metal or fixed charge, and the layer was put at the interface by hand. The potentials have no explicit long-range electrostatics. PET-MAD's energies favour large dipoles more than r²SCAN's do, so it probably exaggerates differences between layers. The slab's free faces can set its gap. The melt's height is fixed by an assumed volume for each oxide, which the added thickness mostly repeats.", "note": "This is one small glass. Its step scatters from glass to glass by 0.6 to 1.2 V, depending on the layer, so only the mean of many is a prediction. A state's shares are as the DFT code divides it among the atoms, and another division would give other shares.", "zero_of_the_shifts": "The blank only adds HfO₂ to HfO₂, which should shift nothing, yet its vacuum step lies 0.26 ± 0.05 V from that of the stack with no layer, for an unknown cause. So the zero of these shifts is unsure by about that much, and those from the blank were mostly more negative than the measured ones. This layer's mean shift is negative from the blank and positive from the stack with no layer, so the calculation doesn't show which way it moves a threshold.", "threshold_shift_of_all_cells_V": {"mean": -0.252, "standard_error": 0.076, "cells": 128, "mean_from_the_stack_with_no_layer": 0.013}, "r2SCAN": {"vacuum_step_hafnia_less_silica_eV": 0.1, "slab_gap_eV": 3.801, "highest_filled_state_shares": {"O": 0.95, "Si": 0.0, "Hf": 0.04, "Lu": 0.0}, "lowest_empty_state_shares": {"O": 0.62, "Si": 0.09, "Hf": 0.12, "Lu": 0.17}, "threshold_shift_V": -1.496, "largest_force_left_eV_per_angstrom": 0.203, "dopants": {"Lu": {"effective_coordination_number": 5.03, "oxygen_bond_angstrom": 2.212, "share_of_its_oxygens_on_Si": 0.57, "share_of_its_oxygens_on_Hf": 0.57}}, "Si_O_Si_bridges": 38, "oxygens_on_one_Si": 20, "O_O_bonds": 0}, "structure_from_the_learned_potentials": {"cell_angstrom": [10.5, 10.5, 29.0], "elements": "O O Si O Si O O O O O Si Si O O O O O O O Si O O Si O O O O O Si O O O O Si O Si O Si O O Si O O O Si O O O Si O Si Si Si Si Si O O O O O O O O O Si Si Si Si O Si O Si O O O Hf O O O O O O O Hf Hf O O O O O Hf Hf O O O O O O Hf Hf O O Hf O Hf O O Hf Hf O Hf Hf O O Hf O Hf O O Hf O O O O O O Hf O Hf O O Hf O O O Hf O Hf Hf O O Hf Hf O O Lu Lu O O O Lu O O Lu Lu Lu O O Lu O O O O Lu", "tags": "11101100100001111100010011001010101110101001101101000000001100000111111121221212111222211121221111211111122112211222122221212222112211121122211211111111111111111111", "positions_angstrom": [[2.971, 3.457, 11.777], [10.252, 4.627, 9.512], [1.232, 0.699, 9.218], [2.556, 7.418, 8.675], [2.489, 1.866, 11.796], [3.814, 6.065, 16.305], [2.048, 0.667, 7.848], [3.734, 3.728, 5.914], [1.272, 9.655, 9.772], [0.396, 8.59, 7.63], [4.088, 7.032, 8.324], [5.14, 9.681, 6.795], [4.251, 5.845, 7.237], [3.653, 0.848, 12.074], [7.845, 7.819, 16.761], [5.987, 2.429, 11.645], [0.358, 7.22, 9.989], [4.973, 8.037, 12.216], [7.866, 5.01, 7.525], [4.957, 4.532, 6.598], [5.914, 10.472, 7.997], [8.331, 10.43, 9.118], [1.022, 4.642, 8.488], [4.654, 8.32, 7.534], [9.541, 0.58, 13.524], [6.315, 9.302, 10.23], [7.579, 8.41, 7.826], [7.849, 2.363, 8.264], [0.608, 0.733, 13.952], [9.134, 9.117, 5.753], [1.346, 1.762, 12.942], [1.551, 3.405, 7.576], [7.157, 4.141, 9.945], [1.189, 8.236, 8.978], [2.555, 4.724, 14.276], [2.426, 4.858, 11.18], [5.949, 5.653, 12.018], [7.139, 3.821, 8.344], [3.327, 2.928, 19.279], [9.204, 5.132, 5.382], [10.25, 5.852, 10.612], [6.347, 9.361, 5.72], [3.873, 10.435, 6.122], [2.254, 4.872, 9.562], [5.951, 8.558, 13.433], [7.524, 7.031, 5.639], [3.378, 6.042, 11.663], [10.32, 1.425, 8.918], [2.306, 0.413, 6.264], [1.896, 1.66, 10.312], [7.704, 5.474, 5.976], [7.001, 9.549, 8.82], [0.225, 5.644, 5.77], [2.143, 3.384, 6.034], [7.676, 8.526, 6.2], [5.615, 3.677, 7.815], [6.231, 4.824, 5.57], [2.024, 1.841, 5.531], [4.895, 6.767, 9.72], [8.467, 2.007, 10.765], [0.423, 7.21, 5.314], [0.58, 5.734, 7.363], [1.295, 9.807, 5.598], [1.266, 4.502, 5.205], [0.193, 8.676, 6.038], [4.863, 6.648, 11.353], [7.383, 3.141, 11.206], [8.758, 1.452, 9.252], [8.86, 6.011, 11.306], [2.589, 5.125, 15.887], [2.008, 0.478, 18.133], [8.628, 9.195, 16.696], [9.107, 6.872, 21.96], [10.172, 8.697, 16.24], [7.358, 9.624, 23.734], [5.61, 8.335, 23.354], [8.724, 10.2, 17.955], [2.112, 4.352, 21.77], [0.104, 8.215, 19.175], [3.862, 1.942, 23.793], [6.656, 5.309, 14.607], [3.902, 5.43, 20.084], [5.191, 8.138, 17.795], [9.114, 3.093, 23.358], [0.359, 0.508, 22.26], [5.616, 4.343, 21.774], [0.363, 1.942, 23.787], [2.2, 8.326, 17.663], [8.639, 2.199, 16.888], [7.372, 5.507, 20.148], [9.108, 8.336, 23.353], [7.417, 1.543, 18.405], [3.855, 9.626, 23.728], [7.359, 7.184, 23.781], [2.207, 3.78, 16.698], [0.304, 0.061, 20.204], [1.961, 5.846, 18.325], [7.328, 8.309, 19.753], [7.359, 5.752, 22.254], [5.599, 9.233, 19.489], [7.431, 0.388, 20.109], [9.662, 6.583, 13.827], [3.806, 6.792, 18.447], [6.058, 10.17, 13.314], [9.008, 9.333, 19.796], [3.857, 7.186, 23.78], [3.859, 4.381, 23.726], [1.962, 4.288, 19.655], [1.95, 9.511, 19.547], [0.355, 9.627, 23.725], [3.858, 5.755, 22.254], [7.804, 5.945, 13.039], [9.57, 5.518, 17.821], [7.364, 1.94, 23.795], [3.86, 0.508, 22.266], [0.361, 4.382, 23.722], [0.418, 6.957, 17.624], [5.613, 9.594, 21.776], [2.11, 6.874, 21.956], [5.614, 3.09, 23.361], [2.112, 1.622, 21.972], [3.963, 0.249, 19.913], [5.609, 6.868, 21.964], [5.872, 0.179, 17.869], [2.107, 9.598, 21.77], [9.112, 4.347, 21.771], [2.112, 3.094, 23.356], [5.613, 1.619, 21.979], [3.963, 1.377, 18.231], [1.14, 6.059, 15.772], [9.11, 1.622, 21.974], [7.361, 0.505, 22.267], [0.334, 5.555, 20.251], [5.422, 8.36, 14.938], [6.32, 2.091, 14.739], [2.108, 8.338, 23.35], [7.735, 3.143, 19.522], [5.795, 4.295, 19.568], [0.359, 5.757, 22.248], [7.364, 4.38, 23.729], [9.104, 9.597, 21.774], [9.161, 4.614, 19.59], [0.538, 5.121, 14.056], [0.36, 7.186, 23.776], [7.471, 7.952, 13.259], [6.089, 6.724, 16.353], [5.522, 0.338, 11.444], [0.694, 1.212, 15.524], [3.778, 0.59, 16.209], [8.058, 10.089, 15.436], [9.501, 8.845, 14.084], [5.538, 5.557, 18.107], [0.289, 3.276, 19.011], [0.28, 2.885, 16.899], [8.441, 2.005, 14.799], [1.969, 9.962, 16.255], [3.726, 8.236, 19.87], [10.006, 3.676, 14.811], [5.652, 3.691, 13.565], [0.888, 5.243, 11.791], [1.091, 9.672, 14.049], [5.662, 2.644, 18.256], [7.788, 3.797, 12.667], [5.692, 0.056, 15.568]]}, "structure_after_r2SCAN": {"cell_angstrom": [10.5, 10.5, 29.0], "elements": "O O Si O Si O O O O O Si Si O O O O O O O Si O O Si O O O O O Si O O O O Si O Si O Si O O Si O O O Si O O O Si O Si Si Si Si Si O O O O O O O O O Si Si Si Si O Si O Si O O O Hf O O O O O O O Hf Hf O O O O O Hf Hf O O O O O O Hf Hf O O Hf O Hf O O Hf Hf O Hf Hf O O Hf O Hf O O Hf O O O O O O Hf O Hf O O Hf O O O Hf O Hf Hf O O Hf Hf O O Lu Lu O O O Lu O O Lu Lu Lu O O Lu O O O O Lu", "tags": "11101100100001111100010011001010101110101001101101000000001100000111111121221212111222211121221111211111122112211222122221212222112211121122211211111111111111111111", "positions_angstrom": [[2.914, 3.493, 11.764], [10.234, 4.608, 9.485], [1.247, 0.701, 9.226], [2.556, 7.418, 8.675], [2.479, 1.902, 11.755], [3.675, 6.094, 16.206], [2.048, 0.667, 7.848], [3.734, 3.728, 5.914], [1.276, 9.655, 9.775], [0.396, 8.59, 7.63], [4.088, 7.032, 8.324], [5.14, 9.681, 6.795], [4.251, 5.845, 7.237], [3.64, 0.914, 12.146], [7.674, 7.948, 16.526], [5.911, 2.479, 11.614], [0.332, 7.204, 9.933], [4.879, 8.091, 12.128], [7.866, 5.01, 7.525], [4.957, 4.532, 6.598], [5.914, 10.472, 7.997], [8.333, 10.434, 9.091], [1.022, 4.642, 8.488], [4.654, 8.32, 7.534], [9.439, 0.515, 13.291], [6.319, 9.296, 10.222], [7.579, 8.41, 7.826], [7.849, 2.363, 8.264], [0.493, 0.673, 13.721], [9.134, 9.117, 5.753], [1.228, 1.736, 12.755], [1.551, 3.405, 7.576], [7.136, 4.156, 9.931], [1.189, 8.236, 8.978], [2.435, 4.706, 14.243], [2.373, 4.894, 11.178], [5.899, 5.697, 11.987], [7.139, 3.821, 8.344], [3.036, 2.95, 19.168], [9.204, 5.132, 5.382], [10.2, 5.85, 10.573], [6.347, 9.361, 5.72], [3.873, 10.435, 6.122], [2.244, 4.881, 9.553], [5.869, 8.608, 13.325], [7.524, 7.031, 5.639], [3.317, 6.09, 11.631], [10.326, 1.434, 9.0], [2.306, 0.413, 6.264], [2.037, 1.659, 10.224], [7.704, 5.474, 5.976], [7.001, 9.549, 8.82], [0.225, 5.644, 5.77], [2.143, 3.384, 6.034], [7.676, 8.526, 6.2], [5.615, 3.677, 7.815], [6.231, 4.824, 5.57], [2.024, 1.841, 5.531], [4.896, 6.756, 9.696], [8.383, 1.999, 10.768], [0.423, 7.21, 5.314], [0.58, 5.734, 7.363], [1.295, 9.807, 5.598], [1.266, 4.502, 5.205], [0.193, 8.676, 6.038], [4.808, 6.668, 11.326], [7.323, 3.162, 11.199], [8.745, 1.455, 9.273], [8.802, 6.032, 11.244], [2.455, 5.107, 15.852], [1.704, 0.697, 17.838], [8.534, 9.272, 16.57], [8.958, 7.035, 21.825], [10.07, 8.732, 16.141], [7.208, 9.788, 23.598], [5.461, 8.499, 23.219], [8.6, 10.257, 17.836], [1.963, 4.515, 21.635], [0.006, 8.376, 19.078], [3.712, 2.105, 23.657], [6.569, 5.343, 14.567], [3.758, 5.522, 19.94], [5.038, 8.285, 17.631], [8.965, 3.256, 23.223], [0.21, 0.671, 22.124], [5.466, 4.507, 21.638], [0.214, 2.105, 23.652], [2.098, 8.496, 17.568], [8.706, 2.216, 16.879], [7.227, 5.668, 20.034], [8.959, 8.5, 23.217], [7.298, 1.68, 18.282], [3.706, 9.789, 23.593], [7.21, 7.347, 23.645], [2.142, 3.732, 16.672], [0.176, 0.242, 20.043], [1.85, 5.959, 18.19], [7.16, 8.451, 19.616], [7.21, 5.916, 22.119], [5.427, 9.366, 19.332], [7.323, 0.547, 19.964], [9.565, 6.615, 13.763], [3.671, 6.928, 18.334], [6.032, 10.216, 13.209], [8.852, 9.421, 19.683], [3.707, 7.349, 23.645], [3.71, 4.544, 23.59], [1.825, 4.441, 19.555], [1.786, 9.7, 19.396], [0.206, 9.79, 23.589], [3.709, 5.918, 22.119], [7.747, 5.951, 13.002], [9.292, 5.858, 17.787], [7.214, 2.103, 23.66], [3.711, 0.671, 22.131], [0.212, 4.546, 23.586], [0.289, 7.06, 17.544], [5.464, 9.758, 21.64], [1.961, 7.037, 21.821], [5.465, 3.253, 23.225], [1.963, 1.785, 21.836], [3.741, 0.351, 19.637], [5.46, 7.031, 21.828], [5.76, 0.334, 17.719], [1.958, 9.761, 21.635], [8.963, 4.51, 21.635], [1.963, 3.257, 23.221], [5.463, 1.782, 21.843], [3.822, 1.568, 18.029], [1.008, 6.032, 15.754], [8.961, 1.786, 21.839], [7.212, 0.668, 22.132], [0.2, 5.733, 20.108], [5.285, 8.427, 14.81], [6.324, 2.104, 14.768], [1.959, 8.501, 23.214], [7.587, 3.314, 19.344], [5.695, 4.463, 19.47], [0.209, 5.92, 22.113], [7.215, 4.544, 23.593], [8.954, 9.76, 21.638], [9.026, 4.78, 19.456], [0.43, 5.129, 14.012], [0.211, 7.35, 23.641], [7.367, 7.963, 13.174], [5.94, 6.79, 16.224], [5.467, 0.395, 11.363], [0.516, 1.164, 15.285], [3.671, 0.656, 16.053], [8.022, 10.193, 15.311], [9.375, 8.842, 13.973], [5.426, 5.706, 18.003], [0.115, 3.45, 18.939], [0.434, 2.437, 17.118], [8.5, 1.974, 14.788], [1.891, 9.978, 16.029], [3.619, 8.341, 19.771], [9.887, 3.668, 14.592], [5.62, 3.669, 13.605], [0.831, 5.268, 11.75], [1.025, 9.636, 13.867], [5.485, 2.781, 18.191], [7.721, 3.827, 12.638], [5.617, 0.081, 15.499]]}, "run_times": ["melt and quench of 2 cells with the learned potential PET-MAD, 64 runs (164 atoms): 2,737 to 4,659 s each on 4 vCPUs (AMD EPYC, Intel Xeon).", "r²SCAN relaxation, 128 runs (164 atoms): 130 to 1,307 s each on 16 vCPUs (AMD EPYC, Intel Xeon).", "HSE06 single point, 4 runs (164 atoms): 473 to 563 s each on 16 vCPUs (AMD EPYC)."]}